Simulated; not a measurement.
{"film": "amorphous In–Y oxide (In:Y = 5:1)", "defect": "one added H", "series": "Added H atoms in amorphous In–Y oxide (In:Y = 5:1), from site to site", "method": "Plane-wave PAW DFT in our DFT code, at the one k-point (¼, ¼, ¼) and at the film's own fixed lattice. r²SCAN found the structures, with the middle of a smooth cutoff at 330 eV in the searches and then at 540 eV. HSE06, DD-PBE0 and HISS are single points at those structures, at 510 eV. DD-PBE0 has 1/ε∞ = 0.248 of exact exchange, by the film's calculated ε∞, and HISS is a double range-separated hybrid. An even number of electrons was relaxed without spin, and then tested for a lower magnetic state in r²SCAN, but in the hybrids only at saddles with a narrow gap. \"HSE06, relaxed\" is no single point, but has each structure converged again in HSE06. At each charge DFT relaxed starting structures about the site, and for a full shell that stayed there a learned potential proposed more. The lowest form at the site was taken, which needn't be the lowest in the cell. Where hops were searched, it then settled, step by step, into any lower minimum that it reaches with its electrons kept, either over less than 0.2 eV or, if that minimum is no hop away, by a way no higher than its lowest hop. Values are for the settled form unless they say otherwise. H was searched throughout one sphere, of radius 3.5 Å about an O, so its forms lie at different places. At +1 it's a hydroxyl. At −1 it was searched as H⁻ on metal, and separately as a hydroxyl beside two electrons that metals trap within 4.2 Å of the H, and a level takes the lower of those in each method unless it says otherwise. That second search mostly began by drawing two metals together as the O between them made way, or by making room for a lone pair on any Sn, Sb or Ge. It had no learned potential, hops or settling, so how fast its form arises is unknown, and charge 0 wasn't started from it. A formation energy has the Fermi level at the conduction edge, counts O from ½O₂ and H from ½H₂ at rest, and has Kumagai and Oba's correction for a charge's images. A level (q/q′) is the Fermi level at which those charges tie. Levels are counted from the same method's conduction edge in the perfect cell, with its atoms at rest, so a negative one is in the gap and a positive one in the band. That edge is at Γ, from a 2×2×2 mesh. Electrons that spread over more than a quarter of the atoms are the band's, and give no value. Atoms' shares and charges, lengths and harmonic wavenumbers are r²SCAN's. A free energy adds the ideal gas and three modes for each atom that comes or goes, and no other change in the film's vibrations or edges. To see whether the glass itself had relaxed, each full shell's form was undone, with any missing O put back in the best of up to 25 holes. A form one hop away wasn't, and may include such a gain. It's the end of one of the lowest few hops, and others may end lower. A metal counts as bonded to O and to H within 2.65 and 2.45 Å for In and 2.95 and 2.7 Å for Y. A bond to O is broken or made if it passes that by 0.15 Å on both sides. Coordinates are in Å from the O, the vacant site, the H or the middle of two H.", "film's_making": "The film is modelled by 6 cubic and periodic cells of 150 atoms, with no surface and no hydrogen of their own. They're fully oxidised (In at +3, Y at +3), so no cation dopes them, and they have no carriers. A learned potential cooled each from a melt, at 30 K/ps from 1,900 to 700 K, at no pressure. Its cations began mixed at random, and cells so small can't show whether they would separate. 2 more of this film's cells were dropped for beginning to crystallise. r²SCAN relaxed the cells to zero pressure, though a cube keeps a shear stress, mostly of 1 to 2 GPa, and aged them: it put a vacancy (neutral, and +2) or a proton at each O, or a hydride beside each metal atom, relaxed, undid that and relaxed again, and kept forms that were over 0.04 eV lower with no O–O or metal–metal bond. A wider search can still find lower ones. A sputtered or ALD film isn't made so, and its structure may differ.", "known_errors": "A random sample of defects was repeated, across some tens of amorphous oxides of In or Sn with various other cations. At the same structures, 34 r²SCAN levels differed in VASP by 0.03 eV, and 70 formation energies by 0.05 (root mean squares; 2 and 4% of the gap). From each method's conduction edge, 136 levels lay on average 0.53 eV higher in r²SCAN than in the RPA with G₀W₀'s edge, and 0.38 higher in HSE06 (20 and 14% of G₀W₀'s gap). DD-PBE0's and HISS's differed from the RPA's by 2 and 4% of it (root mean squares), though their gaps are 19 and 23% wider. None of those was a one-electron level, or that of a hydroxyl's own search. At 16 sites in ten oxides with other cations than In, Ga and Zn, about 50% more starts were added to r²SCAN's search for a hydroxyl at −1. Fourteen kept their energy within 0.05 eV. One came out 0.09 eV higher, and one 0.74 lower, which lowers its level by about a third of r²SCAN's gap. The following tests are of the same methods in amorphous In–Ga–Zn oxides. At 34 sites r²SCAN's search was repeated with twice the effort and another seed. Of their 60 forms, 49 kept their energy within 0.05 eV. Seven came out lower, by up to 0.4 eV (about 30% of r²SCAN's gap), and four higher, by up to 0.75. Forms in five compositions were relaxed again in cells eight times as large, in r²SCAN at the lower cutoff and with no new search. Some bare vacancies then gave their electrons to the band, and fell by 0.4 to 1.5 eV (30% of r²SCAN's gap or more), so the small cell can hold forms that a film wouldn't. They were all three neutral ones whose filled level lay within 0.3 eV of the conduction edge, three of 13 from there to 0.7, and seven of nine at +1 within 0.6, but none of 13 deeper forms. With electrons kept at the defect, 39 levels moved by 0.05 eV (root mean square; 4% of that gap), and 81 formation energies by 0.06, but 20 others, in which more than five atoms move over 0.5 Å, by 0.18 (15%). Those tests were made before the hydroxyl was searched at −1. With about twice the starts its energy stayed within 0.05 eV at 17 of 24 sites, fell at six, by up to 0.3 eV (about 25% of r²SCAN's gap), and rose at one, by 0.4. A site then also starts from the whole cell's other minima, which lowered about one in eight, by a median of 0.3 eV and up to 1.2. Others may be missed by as much. In cells eight times as large, 20 forms with two electrons trapped beside one H were relaxed again too. Five of the nine whose filled level lay over r²SCAN's conduction edge or within 0.3 eV of it gave them to the band, but none of 11 deeper ones. With their electrons kept, their levels moved by 0.05 eV (root mean square; 3% of r²SCAN's gap). With the hydroxyl, 13 r²SCAN levels differed in VASP by 0.02 eV (2% of the gap), and 11 lay on average 0.57 eV over the RPA's, HSE06's 0.36 over, DD-PBE0's 0.04 under and HISS's 0.06 over (19, 12, 1 and 2% of G₀W₀'s gap). The correction for images puts its whole charge at the H, which by a model of two point charges lowers its level by about 0.02 eV.", "lab_check": "Nothing that this method gives for defects in this film has been checked against measurements. Against six measured amorphous oxides with Sn or Mg, HSE06's gaps were on average 31% too narrow, and HISS's and DD-PBE0's 12 and 15% off (root mean squares). What follows is of the same method in oxides of In, Ga and Zn alone. We found no measured thermodynamic level or formation energy of this defect in an amorphous film, so those and their trends with composition are unchecked. r²SCAN and HSE06 make H a shallow donor in crystalline ZnO, In₂O₃ and β-Ga₂O₃, as H or muonium is observed to be, while DD-PBE0 and HISS put its (+1/−1) level 0.3 eV under β-Ga₂O₃'s conduction edge. In dense amorphous InGaZnO₄ each method makes the lowest H⁺ stabler than the lowest H⁻ up to the conduction edge, in all eight cells, and in HSE06 no neutral atom was stable at any of 58 sites, as measured carriers and muons imply. A hydroxyl beside two trapped electrons, which was searched after that check, is stabler than the cell's lowest H⁺ at the edge in one of them in DD-PBE0 and HISS, and in none in r²SCAN or HSE06. With no bar set, H⁻'s filled level there (at the 50 or so sites where it stood out from the valence band) was on average 27% shallower in HSE06 than a measured state that grows with H but may be OH's, and 3 to 6% deeper in HISS and DD-PBE0. Five of hydrogen's harmonic wavenumbers in crystalline ZnO and In₂O₃ were 5.3% from measured ones in r²SCAN (root mean square, with the stretches' anharmonicity taken out), which just misses our bar of 5%. HSE06's gap of amorphous InGaZnO₄ is 21% under measured ones, and DD-PBE0's and HISS's are 8 to 9% over.", "cell": {"atoms": "In50 Y10 O90", "side_Å": 12.63, "film's_density_g/cm³": 6.63}, "site": "cell 1, site 65, an O that was chosen at random, apart from its cell's others", "cell's_gap_eV": {"r²SCAN": 1.58, "HSE06": 2.46, "DD-PBE0": 3.14, "HISS": 3.31, "HSE06, relaxed": 2.53}, "calculated_static_permittivity_in_the_correction": 16.1, "charges": [{"charge": "+1", "starting_structures": "55, of which 11 went to another place or bonding", "hydrogen_is": "a hydroxyl", "hydrogen": [{"nearest_O_Å": 0.991, "next_O_Å": 1.59, "between_those_O_Å": 2.57, "nearest_O's_metals": "In at 2.22 Å (6 O), Y at 2.29 Å (7 O), In at 2.33 Å (6 O)", "Bader_charge_e": 0.61}], "from_the_chosen_site_Å": 2.77, "film's_change": {"furthest_move": "O by 1.04 Å", "move_over_0.5_Å": "3 O", "bonds_broken": "1 In–O", "bonds_made": "2 In–O"}, "atoms_within_3.5_Å_xyz": "H 0.00 0.00 0.00; O -0.01 0.94 0.32; O -0.21 -1.41 -0.71; In -2.04 0.98 1.22; In -1.83 -0.40 -1.84; In 0.57 -1.98 1.67; In 0.73 2.04 -1.60; In 1.77 -1.53 -1.39; O -1.21 -1.19 2.20; O -2.83 -0.62 0.07; Y 1.33 1.68 2.02; O -1.11 1.45 -2.35; O 1.71 0.41 -2.49; O 1.76 -0.51 2.45; O 3.05 -0.23 -0.21", "H's_wavenumbers_cm⁻¹": [3128, 1035, 998], "formation_energy_eV": {"r²SCAN": -0.97, "HSE06": -0.88, "DD-PBE0": -0.57, "HISS": -0.6, "HSE06, relaxed": -0.84}, "of_which_the_images'_correction_in_r²SCAN_eV": 0.12, "to_add_for_a_free_energy_eV": {"for its H, against 0.05 bar of H₂": {"100 °C": 0.44}}}, {"charge": "0", "searched_without": "any start from the hydroxyl beside trapped electrons, which with one electron may be a form too, and the lowest", "starting_structures": "2, of which 2 gave electrons to the conduction band", "no_form": "r²SCAN found none here, and the hybrids weren't tried."}, {"charge": "−1", "searched_as": "H⁻ on metal", "starting_structures": "45, of which 8 went to another place or bonding and 11 gave electrons to the conduction band", "hydrogen_is": "H on metal", "hydrogen": [{"nearest_O_Å": 2.507, "its_metals": "In at 2.00 Å (5 O), In at 2.07 Å (4 O)", "Bader_charge_e": -0.51}], "from_the_chosen_site_Å": 3.43, "film's_change": {"furthest_move": "O by 1.84 Å", "move_over_0.5_Å": "4 O", "bonds_broken": "3 In–O", "bonds_made": "1 In–O and 2 Y–O"}, "atoms_within_3.5_Å_xyz": "H 0.00 0.00 0.00; In 1.82 -0.39 -0.71; In -1.75 -0.89 0.65; O -1.12 0.28 2.22; In 1.06 0.84 2.15; In -0.34 2.37 -0.92; O -0.50 -2.52 0.81; O 1.52 1.55 -1.60; O 0.71 -1.82 -1.86; O -1.25 0.96 -2.27; O 2.65 -0.16 1.20; O 0.47 2.68 1.13; In -1.29 -1.19 -2.48; O -2.29 2.09 0.19; O -2.89 -1.03 -1.12; O 2.34 -2.56 0.18", "H's_wavenumbers_cm⁻¹": [1220, 815, 675], "highest_filled_Kohn–Sham_level_with_over_8%_on_H,_where_near_or_over_the_valence_edge_eV": {"r²SCAN": -1.16, "HSE06": -1.93, "DD-PBE0": -2.61, "HISS": -2.71, "HSE06, relaxed": -2.03}, "formation_energy_eV": {"r²SCAN": 1.22, "HSE06": 1.14, "DD-PBE0": 0.83, "HISS": 0.79, "HSE06, relaxed": 1.08}, "of_which_the_images'_correction_in_r²SCAN_eV": 0.07, "to_add_for_a_free_energy_eV": {"for its H, against 0.05 bar of H₂": {"100 °C": 0.28}}}, {"charge": "−1", "searched_as": "a hydroxyl beside two trapped electrons", "starting_structures": "93, of which 14 went to another place or bonding, 45 gave electrons to the conduction band and 4 trapped their charge elsewhere in the film", "hydrogen_is": "a hydroxyl", "hydrogen": [{"nearest_O_Å": 0.988, "next_O_Å": 1.82, "between_those_O_Å": 2.8, "nearest_O's_metals": "In at 2.17 Å (6 O), Y at 2.25 Å (7 O)", "Bader_charge_e": 0.59}], "trapped_electrons": {"of_the_highest_filled_level": "In with 3 O has 33% (and gains 0.93 e), In with 5 O has 6% (and gains 0.17 e)", "closest_of_those_metals": "In–In at 3.15 Å, against 3.83 in the perfect film"}, "from_the_chosen_site_Å": 2.99, "film's_change": {"furthest_move": "O by 1.98 Å", "move_over_0.5_Å": "3 O and 1 In", "bonds_broken": "4 In–O", "bonds_made": "3 In–O and 1 Y–O"}, "atoms_within_3.5_Å_xyz": "H 0.00 0.00 0.00; O -0.12 0.79 0.59; O 0.34 -1.23 -1.30; In -1.87 1.72 -0.28; In -1.84 -1.89 -0.22; O -1.38 0.90 -2.10; Y 1.77 1.99 0.35; In 2.28 -1.65 -0.50; In 0.42 0.39 -2.84; O 1.59 -1.92 1.59; O 3.13 0.29 -0.57; In 0.24 0.05 3.24; O 1.65 1.89 -2.14; O -1.49 -0.95 2.84; O 1.83 1.21 2.70", "H's_wavenumbers_cm⁻¹": [3257, 1053, 878], "trapped_electrons'_Kohn–Sham_level_eV": {"r²SCAN": -0.52, "HSE06": -1.01, "DD-PBE0": -1.65, "HISS": -1.47, "HSE06, relaxed": -1.16}, "formation_energy_eV": {"r²SCAN": 0.41, "HSE06": 0.24, "DD-PBE0": -0.07, "HISS": 0.08, "HSE06, relaxed": 0.18}, "of_which_the_images'_correction_in_r²SCAN_eV": 0.05, "to_add_for_a_free_energy_eV": {"for its H, against 0.05 bar of H₂": {"100 °C": 0.44}}, "relaxed_at_+1,_in_r²SCAN_at_the_lower_cutoff": {"over_the_form_given_at_+1_eV": 0.34, "film's_furthest_atom_from_its_first_place_Å": 0.38}}], "level_(+1/−1)_from_the_conduction_edge_eV": {"r²SCAN": 0.69, "HSE06": 0.56, "DD-PBE0": 0.25, "HISS": 0.34, "HSE06, relaxed": 0.51}, "that_level_with_each_form_at_−1_eV": {"searched as H⁻ on metal": {"r²SCAN": 1.1, "HSE06": 1.01, "DD-PBE0": 0.7, "HISS": 0.69, "HSE06, relaxed": 0.96}, "searched as a hydroxyl beside two trapped electrons": {"r²SCAN": 0.69, "HSE06": 0.56, "DD-PBE0": 0.25, "HISS": 0.34, "HSE06, relaxed": 0.51}}, "stable_charge_at_the_conduction_edge,_before_any_hop": {"r²SCAN": "+1", "HSE06": "+1", "DD-PBE0": "+1", "HISS": "+1", "HSE06, relaxed": "+1"}, "those_methods_agree_on_it": true, "notes": ["In the first form at −1, the film doesn't go back once the defect is undone, but in r²SCAN stays 0.42 eV over where it began."], "note_on_the_runs": "A run of rough relaxations has up to four, with the time of all and the steps of the longest.", "run_times": ["rough r²SCAN relaxations of a search, in our DFT code, 58 runs (150 to 151 atoms): 58 to 2,077 s each on 4 vCPUs (AMD EPYC, AMD EPYC 9755, Intel Xeon).", "relaxations with a learned potential, and not DFT, 2 runs (151 atoms): 7 to 8 s each on one shared H100.", "r²SCAN relaxation and single point, in our DFT code, 6 runs (150 to 151 atoms): 286 to 897 s each on 8 vCPUs (AMD EPYC, AMD EPYC 9755, Intel Xeon).", "single points in HSE06, DD-PBE0, HISS, with the search for lower states, in our DFT code (151 atoms): 883 s on 16 vCPUs (Intel Xeon).", "HSE06 relaxation and single point, in our DFT code, 4 runs (150 to 151 atoms): 25 to 34 s each on one H100.", "r²SCAN force constants by finite differences, in our DFT code, 3 runs (151 atoms): 345 to 701 s each on 8 vCPUs (AMD EPYC, Intel Xeon).", "single points in HSE06, DD-PBE0, HISS, with the search for lower states, in our DFT code, 3 runs (150 to 151 atoms): 43 to 50 s each on one H100.", "the molecule H₂ in each method, in our DFT code (2 atoms): 56 s on one H200.", "single points in r²SCAN, HSE06, DD-PBE0, HISS, with the search for lower states, in our DFT code (150 atoms): 115 s on one H100.", "single points in HSE06, with the search for lower states, in our DFT code (150 atoms): 36 s on one H100."]}